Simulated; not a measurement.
{"formula": "InGa4S7", "space_group": "Pmn2_1", "property": "band gap", "method": {"name": "HSE06, without phonons or spin–orbit coupling", "program": "dft", "known_error": "We have no test on such magnets, and in our tests on 44 magnetic insulators of 3d metals HSE06 missed the measured gap by 0.7 eV on average."}, "notes": ["Whether the gap is direct is judged in the zone of the magnetic cell, which is twice as large as the crystal's primitive cell and folds its bands.", "HSE06 with spin–orbit coupling isn't set up here for magnets.", "Spin–orbit coupling, which is left out, may change this gap.", "The remaining notes are on the crystal's structure and ground state.", "r²SCAN+rVV10 can choose the wrong magnetic order, or give one to a crystal that really has none."], "values": {"band_gap_eV": 1.3, "gap_type": "indirect, but nearly direct", "least_direct_gap_eV": 1.33, "band_gap_with_spin_orbit_eV": null, "sizes_of_the_largest_moments_within_atomic_spheres_μB": {"In": 0.22}}, "structure": {"cell": {"a": 14.892, "b": 6.299, "c": 5.989}, "sites": [["In", "2a", 0, 0.0518, 0], ["Ga", "4b", 0.1234, 0.3447, 0.4802], ["Ga", "4b", 0.2442, 0.8215, 0.4873], ["S", "2a", 0, 0.1445, 0.5688], ["S", "4b", 0.1179, 0.6756, 0.6042], ["S", "4b", 0.1236, 0.3301, 0.0949], ["S", "4b", 0.2522, 0.1721, 0.5986]], "relaxed_in": "r²SCAN+rVV10", "starting_structure": "a calculated one from the Alexandria database"}, "ground_state": {"method": "r²SCAN+rVV10", "program": "dft", "energy_above_hull_meV_per_atom": 83, "band_gap_eV": 0.89, "magnetic_order": "antiferromagnetic"}, "run_times": {"this_property": ["HSE06 single point with band energies (48 atoms, 4 k-points, bands at 7 k-points, spin-polarised): 2.4 min on 32 vCPUs (AMD EPYC)."]}}